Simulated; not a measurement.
{"material": "amorphous SiO₂/largely crystalline HfO₂ with an oxide layer of 75% Zr and 25% Nb", "family": "dipole layers between amorphous silica and largely crystalline hafnia", "design": {"dopant": "Nb", "codopant": "Zr", "share": 75}, "added_cations_1e14_per_cm2": {"Nb": 1.81, "Zr": 5.44}, "method": "Learned potentials made this structure. NEP89 quenched the two films, and PET-MAD relaxed them, and then, with every mass set to 25 u, melted the middle of the stack at 5000 K, held it at 3200 K for 4.5 ps, cooled it to 1400 K in 9 ps and then to 100 K, and relaxed it. r²SCAN at 500 eV (PAW, Γ point, dipole correction) then relaxed it for up to 12 steps, towards 0.12 eV/Å. Atoms tagged 0 stayed where the potentials put them, and those tagged 2 moved as one body. The undoped stacks' and crystalline oxides' values were calculated beforehand in the DFT code, with the same PAW files. A threshold shift is the vacuum step of a blank, which is the same stack with a layer of HfO₂, less this stack's.", "check_against_measurements": "This method missed its check: for six elements, differences between mean shifts were 0.32 V off, where 0.25 was allowed and predicting no change gives 0.44. That supports a large change's direction, and not its size. The other quantities are unchecked. No measured shift was compared for Nb. No measured shift was compared for Zr.", "limits": "There is no silicon channel, gate metal or fixed charge, and the layer was put at the interface by hand. The potentials have no explicit long-range electrostatics. PET-MAD's energies favour large dipoles more than r²SCAN's do, so it probably exaggerates differences between layers. The slab's free faces can set its gap. The melt's height is fixed by an assumed volume for each oxide, which the added thickness mostly repeats.", "note": "This is one small glass. Its step scatters from glass to glass by 0.6 to 1.2 V, depending on the layer, so only the mean of many is a prediction. A state's shares are as the DFT code divides it among the atoms, and another division would give other shares.", "zero_of_the_shifts": "The blank only adds HfO₂ to HfO₂, which should shift nothing, yet its vacuum step lies 0.26 ± 0.05 V from that of the stack with no layer, for an unknown cause. So the zero of these shifts is unsure by about that much, and those from the blank were mostly more negative than the measured ones. This layer's mean shift is negative from the blank and positive from the stack with no layer, so the calculation doesn't show which way it moves a threshold.", "threshold_shift_of_all_cells_V": {"mean": -0.087, "standard_error": 0.065, "cells": 128, "mean_from_the_stack_with_no_layer": 0.178}, "r2SCAN": {"vacuum_step_hafnia_less_silica_eV": 0.205, "slab_gap_eV": 3.545, "highest_filled_state_shares": {"Si": 0.0, "O": 0.96, "Hf": 0.03, "Nb": 0.01, "Zr": 0.0}, "lowest_empty_state_shares": {"Si": 0.37, "O": 0.63, "Hf": 0.0, "Nb": 0.0, "Zr": 0.0}, "threshold_shift_V": -1.056, "largest_force_left_eV_per_angstrom": 0.991, "dopants": {"Nb": {"effective_coordination_number": 4.99, "oxygen_bond_angstrom": 1.938, "share_of_its_oxygens_on_Si": 0.4, "share_of_its_oxygens_on_Hf": 0.4}, "Zr": {"effective_coordination_number": 5.7, "oxygen_bond_angstrom": 2.096, "share_of_its_oxygens_on_Si": 0.3, "share_of_its_oxygens_on_Hf": 0.63}}, "Si_O_Si_bridges": 42, "oxygens_on_one_Si": 11, "O_O_bonds": 0}, "structure_from_the_learned_potentials": {"cell_angstrom": [10.5, 10.5, 29.0], "elements": "Si O Si O O O O O O Si O O O O Si Si O Si O Si O O O O Si O Si Si O O Si O O Si Si Si O O O Si O Si O O O Si Si Si Si O O O O O O O O O O O Si Si O O Si O O Si O O O O O O O Hf Hf O O Hf O O O Hf O O Hf O Hf O O Hf O Hf O O Hf Hf O O Hf O O Hf O O O O Hf Hf Hf O O O O O Hf O Hf O O O O O O O O Hf Hf O O O Hf Hf Hf O O O O O O Hf Hf O Nb O O O O O Nb O O O Zr O Zr O O O Zr Zr Zr O Zr O O O O", "tags": "0001010000110101000111100111100111110110010100100001100100011101111000111121211111212121212121111122121121212222111221222221121112212212122212221111111111111111111111111", "positions_angstrom": [[9.522, 5.212, 6.238], [1.116, 10.161, 7.448], [8.882, 2.516, 6.231], [2.32, 9.678, 11.376], [2.77, 6.05, 5.405], [8.299, 3.366, 12.06], [8.828, 3.955, 5.454], [6.67, 3.954, 8.804], [2.35, 8.626, 5.523], [1.227, 9.735, 5.859], [10.451, 6.246, 14.388], [9.381, 5.77, 12.104], [7.623, 1.512, 5.964], [3.866, 8.098, 9.902], [9.323, 7.994, 6.178], [3.451, 4.403, 8.959], [2.025, 3.406, 5.143], [4.542, 7.228, 8.688], [2.175, 1.933, 7.194], [3.248, 0.384, 10.818], [8.546, 1.314, 10.286], [0.812, 1.791, 9.408], [2.618, 1.831, 11.288], [5.944, 7.46, 7.87], [6.15, 8.318, 6.49], [4.771, 10.481, 11.3], [9.332, 6.852, 13.348], [0.112, 8.559, 8.89], [2.958, 0.344, 9.178], [8.635, 5.38, 7.605], [1.447, 2.0, 5.736], [7.103, 9.616, 10.433], [6.238, 2.282, 10.754], [5.034, 4.237, 14.827], [9.465, 4.299, 11.455], [1.492, 2.799, 10.571], [1.71, 0.561, 5.016], [4.279, 3.052, 9.221], [5.54, 7.815, 11.684], [3.375, 7.465, 5.974], [9.518, 6.581, 5.395], [7.659, 2.001, 11.505], [7.717, 8.217, 6.07], [4.395, 5.693, 9.231], [3.365, 7.484, 7.599], [2.111, 4.739, 6.119], [2.5, 8.139, 10.842], [8.258, 4.146, 8.581], [6.875, 0.624, 7.13], [3.033, 4.495, 7.415], [9.944, 7.774, 7.684], [6.576, 9.305, 13.197], [0.358, 3.433, 11.535], [5.924, 9.937, 6.582], [8.842, 2.826, 7.829], [9.695, 9.532, 9.711], [4.935, 7.755, 5.518], [0.576, 4.932, 6.618], [10.242, 9.147, 5.489], [1.319, 7.927, 9.632], [8.28, 10.374, 9.623], [5.816, 2.665, 9.256], [5.98, 1.523, 8.122], [10.114, 8.242, 13.099], [5.979, 9.375, 11.636], [9.111, 4.465, 9.886], [7.864, 6.937, 14.077], [1.67, 0.915, 8.346], [10.326, 1.927, 5.859], [8.086, 10.448, 7.975], [2.149, 4.138, 9.887], [2.206, 7.238, 12.104], [4.886, 8.976, 19.951], [8.525, 6.264, 20.225], [1.477, 4.658, 23.98], [3.281, 7.659, 19.834], [8.482, 6.103, 22.45], [8.71, 5.435, 16.542], [6.435, 0.841, 15.176], [10.182, 7.551, 19.566], [8.564, 0.997, 20.253], [1.582, 6.38, 20.351], [6.725, 2.267, 21.974], [8.459, 9.878, 18.005], [1.47, 2.214, 23.917], [5.81, 7.261, 15.728], [3.226, 3.51, 23.556], [1.386, 3.451, 20.093], [6.727, 3.517, 23.56], [8.541, 8.842, 19.833], [4.98, 9.908, 23.976], [1.72, 9.894, 17.378], [10.224, 7.51, 21.959], [3.025, 2.014, 19.9], [6.621, 8.704, 18.003], [10.391, 3.508, 15.211], [8.509, 4.831, 18.596], [10.242, 1.856, 16.204], [6.73, 10.237, 22.163], [8.483, 9.915, 23.974], [6.962, 2.169, 19.881], [3.23, 4.981, 22.164], [8.324, 1.382, 16.803], [6.714, 7.549, 19.768], [10.226, 10.236, 22.153], [7.01, 6.217, 18.239], [3.225, 2.26, 21.969], [9.918, 3.075, 17.991], [4.98, 0.851, 22.454], [10.23, 8.764, 23.542], [1.478, 0.848, 22.442], [10.219, 2.264, 21.963], [8.073, 9.235, 15.875], [3.473, 3.433, 18.589], [8.548, 3.524, 20.166], [8.478, 2.222, 23.926], [4.98, 6.099, 22.453], [0.011, 5.706, 18.408], [3.231, 8.762, 23.547], [6.74, 7.515, 21.968], [3.234, 7.508, 21.964], [3.232, 10.233, 22.156], [4.974, 4.66, 23.984], [1.316, 0.974, 20.362], [1.438, 8.593, 19.034], [1.479, 7.467, 23.912], [5.0, 6.47, 20.356], [0.185, 5.218, 16.1], [10.222, 2.218, 19.822], [8.49, 7.471, 23.925], [6.729, 4.988, 22.171], [4.999, 1.344, 20.242], [8.478, 0.855, 22.448], [1.479, 6.094, 22.446], [1.932, 4.911, 18.856], [4.973, 2.217, 23.93], [3.071, 0.502, 18.546], [4.985, 7.468, 23.923], [8.479, 4.665, 23.981], [10.229, 4.982, 22.16], [3.701, 8.834, 17.377], [6.735, 8.765, 23.552], [10.225, 3.511, 23.552], [1.481, 9.908, 23.967], [6.619, 2.191, 16.635], [9.492, 0.776, 14.614], [6.452, 3.574, 15.384], [1.735, 4.216, 16.971], [4.354, 4.954, 16.144], [1.889, 6.522, 15.766], [7.822, 10.484, 14.371], [6.916, 3.382, 18.212], [6.774, 0.681, 18.451], [3.955, 3.029, 14.668], [5.657, 7.2, 13.617], [3.736, 7.663, 14.326], [3.809, 6.974, 16.317], [4.856, 1.649, 17.066], [3.267, 6.362, 18.316], [5.338, 5.226, 13.607], [3.186, 2.861, 16.517], [4.969, 10.192, 18.379], [1.517, 7.763, 14.104], [7.545, 0.981, 12.689], [7.677, 7.228, 16.466], [1.753, 1.402, 16.416], [10.363, 0.219, 17.868], [1.464, 9.172, 15.549], [9.363, 7.981, 17.684]]}, "structure_after_r2SCAN": {"cell_angstrom": [10.5, 10.5, 29.0], "elements": "Si O Si O O O O O O Si O O O O Si Si O Si O Si O O O O Si O Si Si O O Si O O Si Si Si O O O Si O Si O O O Si Si Si Si O O O O O O O O O O O Si Si O O Si O O Si O O O O O O O Hf Hf O O Hf O O O Hf O O Hf O Hf O O Hf O Hf O O Hf Hf O O Hf O O Hf O O O O Hf Hf Hf O O O O O Hf O Hf O O O O O O O O Hf Hf O O O Hf Hf Hf O O O O O O Hf Hf O Nb O O O O O Nb O O O Zr O Zr O O O Zr Zr Zr O Zr O O O O", "tags": "0001010000110101000111100111100111110110010100100001100100011101111000111121211111212121212121111122121121212222111221222221121112212212122212221111111111111111111111111", "positions_angstrom": [[9.522, 5.212, 6.238], [1.116, 10.161, 7.448], [8.882, 2.516, 6.231], [2.328, 9.642, 11.346], [2.77, 6.05, 5.405], [8.332, 3.333, 12.056], [8.828, 3.955, 5.454], [6.67, 3.954, 8.804], [2.35, 8.626, 5.523], [1.227, 9.735, 5.859], [10.584, 6.425, 14.158], [9.516, 5.767, 11.955], [7.623, 1.512, 5.964], [3.86, 8.134, 9.855], [9.323, 7.994, 6.178], [3.462, 4.388, 8.962], [2.025, 3.406, 5.143], [4.542, 7.228, 8.688], [2.175, 1.933, 7.194], [3.286, 0.334, 10.787], [8.569, 1.414, 10.127], [0.819, 1.775, 9.407], [2.656, 1.781, 11.264], [5.944, 7.46, 7.87], [6.15, 8.318, 6.49], [4.802, 10.379, 11.206], [9.348, 6.842, 13.175], [0.139, 8.629, 8.824], [2.956, 0.317, 9.149], [8.635, 5.38, 7.605], [1.447, 2.0, 5.736], [7.156, 9.614, 10.308], [6.277, 2.239, 10.779], [5.329, 3.963, 14.405], [9.509, 4.242, 11.433], [1.526, 2.759, 10.573], [1.71, 0.561, 5.016], [4.31, 3.055, 9.233], [5.688, 7.678, 11.378], [3.375, 7.465, 5.974], [9.518, 6.581, 5.395], [7.75, 1.954, 11.46], [7.717, 8.217, 6.07], [4.378, 5.698, 9.231], [3.365, 7.484, 7.599], [2.111, 4.739, 6.119], [2.486, 8.134, 10.736], [8.258, 4.146, 8.581], [6.875, 0.624, 7.13], [3.033, 4.495, 7.415], [9.944, 7.774, 7.684], [6.637, 9.133, 13.01], [0.392, 3.371, 11.54], [5.924, 9.937, 6.582], [8.842, 2.826, 7.829], [9.78, 9.624, 9.671], [4.935, 7.755, 5.518], [0.576, 4.932, 6.618], [10.242, 9.147, 5.489], [1.34, 7.952, 9.522], [8.337, 10.422, 9.588], [5.846, 2.649, 9.284], [5.98, 1.523, 8.122], [9.53, 8.448, 12.895], [6.045, 9.267, 11.486], [9.146, 4.399, 9.867], [7.92, 6.659, 13.916], [1.67, 0.915, 8.346], [10.326, 1.927, 5.859], [8.086, 10.448, 7.975], [2.158, 4.099, 9.875], [2.132, 7.16, 11.915], [5.206, 8.644, 19.58], [8.812, 5.899, 19.8], [1.774, 4.288, 23.539], [3.584, 7.293, 19.393], [8.779, 5.733, 22.009], [8.935, 5.234, 16.176], [6.985, 0.479, 14.824], [10.462, 7.197, 19.198], [8.839, 0.629, 19.74], [1.862, 6.008, 19.907], [7.022, 1.898, 21.533], [8.772, 9.666, 17.815], [1.767, 1.845, 23.476], [5.989, 7.084, 15.457], [3.523, 3.141, 23.116], [1.678, 3.11, 19.717], [7.024, 3.148, 23.12], [8.814, 8.506, 19.534], [5.277, 9.539, 23.536], [1.935, 9.656, 17.189], [10.521, 7.14, 21.518], [3.317, 1.715, 19.482], [6.954, 8.461, 17.651], [10.527, 3.376, 14.763], [8.707, 4.513, 18.176], [10.556, 1.762, 15.85], [7.027, 9.868, 21.722], [8.78, 9.545, 23.534], [7.244, 1.884, 19.417], [3.527, 4.612, 21.724], [8.704, 1.273, 16.513], [6.98, 7.259, 19.397], [10.523, 9.867, 21.712], [7.24, 5.96, 17.865], [3.522, 1.89, 21.528], [10.336, 2.931, 17.634], [5.277, 0.482, 22.014], [10.527, 8.394, 23.102], [1.775, 0.479, 22.001], [10.516, 1.894, 21.522], [8.461, 8.985, 15.531], [3.687, 3.104, 18.119], [8.853, 3.165, 19.736], [8.775, 1.852, 23.485], [5.277, 5.73, 22.012], [0.283, 5.489, 17.927], [3.528, 8.393, 23.106], [7.037, 7.146, 21.527], [3.53, 7.139, 21.523], [3.529, 9.864, 21.715], [5.271, 4.291, 23.544], [1.644, 0.632, 19.93], [1.697, 8.29, 18.73], [1.776, 7.097, 23.471], [5.286, 6.12, 19.915], [0.398, 5.053, 15.695], [10.528, 1.866, 19.381], [8.786, 7.102, 23.484], [7.026, 4.618, 21.73], [5.293, 1.004, 19.78], [8.775, 0.486, 22.007], [1.776, 5.725, 22.005], [2.088, 4.527, 18.395], [5.27, 1.848, 23.489], [3.384, 0.196, 18.136], [5.282, 7.098, 23.482], [8.776, 4.296, 23.54], [10.526, 4.612, 21.72], [3.941, 8.396, 17.206], [7.032, 8.395, 23.112], [10.522, 3.142, 23.112], [1.778, 9.539, 23.526], [6.92, 1.806, 16.113], [9.91, 0.497, 14.309], [6.733, 3.267, 14.901], [1.975, 3.941, 16.436], [4.661, 4.637, 15.757], [2.152, 6.264, 15.434], [8.445, 10.006, 13.91], [7.147, 3.128, 17.822], [7.038, 0.423, 17.966], [4.228, 2.784, 14.197], [5.854, 7.018, 13.339], [3.949, 7.438, 14.046], [4.095, 6.6, 16.069], [5.121, 1.303, 16.566], [3.514, 5.925, 17.934], [5.551, 5.04, 13.234], [3.483, 2.572, 16.07], [5.264, 9.885, 18.015], [1.89, 7.624, 13.972], [7.902, 0.746, 12.452], [7.902, 7.035, 16.176], [2.008, 1.173, 16.067], [10.664, 0.081, 17.689], [1.732, 9.02, 15.319], [9.663, 7.795, 17.361]]}, "run_times": ["melt and quench of 2 cells with the learned potential PET-MAD, 64 runs (169 atoms): 2,537 to 5,374 s each on 4 vCPUs (AMD EPYC, Intel Xeon).", "r²SCAN relaxation, 128 runs (169 atoms): 93 to 1,081 s each on 16 vCPUs (AMD EPYC, Intel Xeon).", "HSE06 single point, 4 runs (169 atoms): 486 to 819 s each on 16 vCPUs (AMD EPYC, Intel Xeon)."]}